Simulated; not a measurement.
{"formula": "C6H4Cl2O2S", "space_group": "P2_1/c", "property": "relaxed structure and formation energy", "method": {"name": "r²SCAN+rVV10", "program": "dft", "known_error": "On molecular and organic crystals with hydrogen in our tests, none with a Hubbard U, it put 14 formation energies 0.1 eV per atom below their measured enthalpies, and made volumes 5% too small, on average. Its competing phases and elements may have used any of our builds. Put on one zero, their energies agreed within 0.13 meV per atom in nine of ten, but about one magnetic run in fifty ended in another state."}, "notes": ["A learned potential took the relaxation's first steps, and DFT finished it. No distortion of lower symmetry was looked for, except any that an order of spins or orbitals brings, so the crystal may be unstable against one.", "The hull is built from a list of measured and predicted phases of these elements, in the same method. Most of those were relaxed by a learned potential and then loosely by DFT, which in a few left the potential's cell as it was.", "The formation energy leaves out zero-point energy, which matters with so much hydrogen.", "The cohesive energy is relative to free atoms, and not to free molecules.", "An organic compound can lie far above the hull and still keep, since its bonds change only over high barriers.", "The groups are judged by their atoms' distances, and leave out bonds to metals.", "A label such as C1 counts that element's sites, in the structure's order.", "The formation energy is relative to graphite, H₂ molecules, O₂ molecules, orthorhombic S₈ and Cl₂ molecules.", "In a crystal of molecules, the gap in r²SCAN+rVV10 was typically 35 to 45% narrower than by G₀W₀ in our tests."], "values": {"formation_energy_eV_per_atom": -0.193, "energy_above_hull_meV_per_atom": 354, "cohesive_energy_eV_per_atom": 4.66, "band_gap_eV": 3.34, "gap_is_direct": false, "least_direct_gap_eV": 3.36, "density_g_per_cm3": 1.86, "volume_Å3_per_atom": 12.54, "magnetic_order": "none", "covalent_groups_of_non_metals_per_formula_unit": {"C6H4Cl2O2S": 1}, "dimensions_of_bonding": 0, "is_polar": false, "nearest_neighbours_Å": {"C–H": 1.09, "C–O": 1.35, "C–C": 1.37, "C–Cl": 1.7, "C–S": 1.72}, "neighbours": {"C1 and C5": "1 O at 1.35 Å and 2 C at 1.37 to 1.43 Å", "C2 and C3": "1 C at 1.37 Å, 1 Cl at 1.70 Å and 1 S at 1.72 to 1.73 Å", "C4 and C6": "2 H at 1.09 Å (110° apart), 1 O at 1.45 Å and 1 C at 1.50 Å (O–C–C 110 to 111°)", "H1, H2, H3 and H4": "1 C at 1.09 Å", "O1 and O2": "2 C at 1.35 to 1.45 Å (110 to 113° apart)", "S": "2 C at 1.72 and 1.73 Å (91° apart)", "Cl1 and Cl2": "1 C at 1.70 Å"}, "lowest_mixture_of_other_formulas": [{"formula": "(H3O)Cl", "space_group": "R3m", "share_of_atoms": 0.444, "formation_energy_eV_per_atom": -0.969, "structure_is_from": "the Materials Project"}, {"formula": "C", "share_of_atoms": 0.378}, {"formula": "S2Cl2", "space_group": "Fdd2", "share_of_atoms": 0.089, "formation_energy_eV_per_atom": -0.269, "structure_is_from": "the Materials Project"}, {"formula": "CO2", "space_group": "Pa-3", "share_of_atoms": 0.067, "formation_energy_eV_per_atom": -1.384, "structure_is_from": "the Materials Project"}, {"formula": "S", "share_of_atoms": 0.022}], "energy_above_that_mixture_meV_per_atom": 354}, "measured": ["Measured at 298 K: a = 5.110 Å, b = 7.799 Å, c = 20.306 Å and β = 93.75° (Journal of the American Chemical Society, 2003; COD 4114456). The relaxed volume is 6.8% smaller. In the measured cell, the relaxed fractional coordinates put every atom but H within 0.11 Å of its measured place, and every H within 0.25 Å. A measured place of H is often rough, above all where it was found with X-rays, which hardly see H and put it too near the atom that it is bonded to.", "Measured: volume 13.02 Å³/atom (100 K, diffraction).", "Measured: volume 13.46 Å³/atom (298 K, diffraction)."], "structure": {"cell": {"a": 5.015, "b": 7.717, "c": 19.449, "beta": 91.72}, "sites": [["C", "4e", 0.0319, 0.0354, 0.1573], ["C", "4e", 0.1232, 0.2165, 0.5948], ["C", "4e", 0.1485, 0.5192, 0.3965], ["C", "4e", 0.1842, 0.01, 0.2696], ["C", "4e", 0.1909, 0.1879, 0.1519], ["C", "4e", 0.4369, 0.0981, 0.2488], ["H", "4e", 0.0429, 0.1036, 0.2899], ["H", "4e", 0.2284, 0.5906, 0.8074], ["H", "4e", 0.4266, 0.5044, 0.2731], ["H", "4e", 0.4656, 0.6624, 0.2073], ["O", "4e", 0.0607, 0.5765, 0.7106], ["O", "4e", 0.3809, 0.2331, 0.1989], ["S", "4e", 0.1318, 0.6893, 0.4537], ["Cl", "4e", 0.2609, 0.0235, 0.5723], ["Cl", "4e", 0.3661, 0.1479, 0.9101]], "relaxed_in": "r²SCAN+rVV10", "before_relaxation": {"source": "a measured one from the Crystallography Open Database", "space_group": "P2_1/c", "cell": {"a": 5.11, "b": 7.799, "c": 20.306, "beta": 93.75}, "sites": [["C", "4e", 0.0285, 0.0432, 0.1556], ["C", "4e", 0.1213, 0.2138, 0.5966], ["C", "4e", 0.1435, 0.5254, 0.3977], ["C", "4e", 0.1792, 0.017, 0.265], ["C", "4e", 0.1833, 0.1942, 0.152], ["C", "4e", 0.4244, 0.1067, 0.2473], ["H", "4e", 0.0587, 0.0995, 0.282], ["H", "4e", 0.2218, 0.5672, 0.7992], ["H", "4e", 0.4572, 0.5242, 0.2706], ["H", "4e", 0.4886, 0.6558, 0.2132], ["O", "4e", 0.0555, 0.5675, 0.7072], ["O", "4e", 0.3674, 0.2407, 0.1995], ["S", "4e", 0.1249, 0.6917, 0.453], ["Cl", "4e", 0.2589, 0.024, 0.5755], ["Cl", "4e", 0.3603, 0.1384, 0.9121]]}}, "notes_on_the_results": {"notes": ["Its volume ends 7% smaller than in the measured structure from which it began. The calculation leaves out thermal and zero-point expansion.", "The strongest bonds, judged by their lengths, form separate C₆H₄O₂SCl₂ groups, and the shortest contact between those is H–O at 2.39 Å. Between atoms other than H it is C–O at 3.10 Å.", "Another structure of this formula, in space group P2_1/c too, made of separate C₆H₄O₂SCl₂ molecules whose atoms are bonded differently, lies 89 meV per atom below the crystal. That structure has a formation energy of −0.282 eV per atom and 12.7 Å³ per atom, and is listed with 60 atoms in its primitive cell. On its own mesh of k-points, that structure's gap is 3.5 eV in r²SCAN+rVV10.", "The relaxed crystal is itself among the listed phases, and the Materials Project or the COD lists a sample in its space group.", "No moments survive from a start with parallel spins.", "The band gap is indirect, from a point near k = (0.38, 0.37, 0.21) to Γ. The least direct gap lies at Γ. Here k is in the reciprocal axes of the conventional cell."]}, "run_times": {"relaxation_and_ground_state": ["The learned potential PET-MAD, first guess at the structure, which DFT may not use (60 atoms): 24 s on 4 vCPUs (Intel Xeon).", "r²SCAN+rVV10 single point (60 atoms, 12 k-points, spin-polarised): 14 s on 16 vCPUs (AMD EPYC).", "r²SCAN+rVV10 relaxation, 3 runs (60 atoms): from 10 s (18 k-points, 2 steps) to 49 s (12 k-points, 14 steps) on 16 vCPUs, summing to 1.7 min.", "r²SCAN+rVV10 single point with band energies, 2 runs (60 atoms, 18 k-points): 14 s (bands at 22 k-points) and 23 s (bands at 55 k-points) on 16 vCPUs (AMD EPYC).", "Together these used 43 vCPU-minutes."]}}